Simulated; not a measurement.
{"formula": "Hf15SiO32", "space_group": "P1", "property": "refractive index and optical absorption", "method": {"name": "r²SCAN by independent particles, moved to HSE06's gap, without excitons, local fields, phonons or spin–orbit coupling", "program": "dft", "known_error": "In our tests on 54 crystals with direct gaps over 1.2 eV, it missed the refractive index measured below the gap by 3% on average, while Abbe numbers were about a quarter too high, and absorption near the edge was often only half the measured."}, "notes": ["The remaining notes are on the crystal's structure and ground state.", "The gap in r²SCAN is typically 20 to 30% too narrow, by our tests."], "structure": {"cell": {"a": 7.356, "b": 7.421, "c": 10.188, "alpha": 84.07, "beta": 82.78, "gamma": 87.62}, "sites": [["Hf", "1a", 0, 0, 0], ["Hf", "1a", -0.0006, 0.0098, 0.5007], ["Hf", "1a", 0.1646, 0.2599, 0.2255], ["Hf", "1a", 0.2062, 0.7185, 0.2236], ["Hf", "1a", 0.2141, 0.7154, 0.7201], ["Hf", "1a", 0.4454, 0.0586, 0.5087], ["Hf", "1a", 0.4576, 0.0509, 0.9974], ["Hf", "1a", 0.4913, 0.5154, 0.4988], ["Hf", "1a", 0.5007, 0.5086, 0.0012], ["Hf", "1a", 0.6674, 0.7605, 0.7286], ["Hf", "1a", 0.6682, 0.7609, 0.2277], ["Hf", "1a", 0.7041, 0.2176, 0.229], ["Hf", "1a", 0.7268, 0.2248, 0.7305], ["Hf", "1a", 0.962, 0.5488, 0.5027], ["Hf", "1a", 0.962, 0.5395, 0.9955], ["Si", "1a", 0.1577, 0.2461, 0.7464], ["O", "1a", 0.0075, 0.2843, 0.609], ["O", "1a", 0.049, 0.8039, 0.3862], ["O", "1a", 0.0609, 0.7846, 0.8911], ["O", "1a", 0.1051, 0.4745, 0.3293], ["O", "1a", 0.1157, 0.4488, 0.814], ["O", "1a", 0.1955, 0.9807, 0.6357], ["O", "1a", 0.1987, 0.9925, 0.1304], ["O", "1a", 0.2229, 0.5163, 0.084], ["O", "1a", 0.2234, 0.5736, 0.5607], ["O", "1a", 0.2428, 0.1093, 0.3911], ["O", "1a", 0.2459, 0.1166, 0.8811], ["O", "1a", 0.3737, 0.2655, 0.6462], ["O", "1a", 0.4224, 0.6547, 0.3251], ["O", "1a", 0.4227, 0.6527, 0.8322], ["O", "1a", 0.4414, 0.2481, 0.1382], ["O", "1a", 0.4709, 0.7755, 0.0837], ["O", "1a", 0.4828, 0.7824, 0.5898], ["O", "1a", 0.5519, 0.2968, 0.3998], ["O", "1a", 0.5676, 0.2931, 0.8959], ["O", "1a", 0.6005, 0.975, 0.3344], ["O", "1a", 0.6185, 0.974, 0.8332], ["O", "1a", 0.6974, 0.4808, 0.6335], ["O", "1a", 0.7011, 0.4907, 0.1359], ["O", "1a", 0.7207, 0.0497, 0.5872], ["O", "1a", 0.7249, 0.0194, 0.0874], ["O", "1a", 0.7443, 0.613, 0.3932], ["O", "1a", 0.7503, 0.6016, 0.889], ["O", "1a", 0.9171, 0.167, 0.3364], ["O", "1a", 0.9313, 0.7555, 0.635], ["O", "1a", 0.9439, 0.152, 0.8278], ["O", "1a", 0.943, 0.7442, 0.133], ["O", "1a", 0.9701, 0.2688, 0.086]], "relaxed_in": "r²SCAN", "starting_structure": "a calculated one from the Open Quantum Materials Database"}, "values": {"refractive_index_at_long_wavelengths": 2.05, "electronic_permittivity": 4.2, "refractive_index_at_589_nm": 2.08, "refractive_index_at_589_nm_by_polarisation": {"at 39° from b": 2.04, "at 42° from a": 2.09, "nearly perpendicular to the ab plane": 2.1}, "birefringence_at_long_wavelengths": 0.06, "birefringence_at_589_nm": 0.064, "abbe_number": 50, "onset_of_direct_absorption_at_1_per_μm_eV": 5.94, "onset_above_band_gap_eV": 0.14, "onset_of_direct_absorption_at_10_per_μm_eV": 6.63, "direct_absorption_at_589_nm_per_μm": 0, "efficiency_of_an_ideal_solar_cell_0.5_μm_thick_by_direct_absorption_percent": 0.0}, "ground_state": {"method": "r²SCAN", "program": "dft", "energy_above_hull_meV_per_atom": 52, "magnetic_order": "none"}, "notes_on_the_results": {"notes": ["Every transition is moved up by 1.10 eV, which makes the least direct gap 5.80 eV, as in HSE06. That is also its band gap. The calculated cell is nearly 4 copies of a smaller one, whose bands it folds together, so the least direct gap here may be an indirect gap of that smaller cell.", "The transition across r²SCAN's least direct gap, at Γ in this cell's folded zone, is weak: its Kane energy 2|p|²/m is 0.12 eV, as a mean over polarisations. The first transition at that point whose mean Kane energy is 1 eV or more lies 1.34 eV higher.", "Some polarisation reaches 1 per μm at 5.84 eV, and at 6.30 eV all of them do, a spread of 0.46 eV. The first polarisation lies at 30° from a and the last at 48° from b, 74° apart.", "Up to 13 eV, the mean ε₂, smoothed by 0.1 eV, has a peak of 6.5 at 11.3 eV.", "The onsets share the error of HSE06's gap. In our tests on crystals other than halides to which it gave 4 to 6 eV, HSE06 missed 14 measured band gaps by 0.4 eV on average, nearly always too narrow, and 28 edges of absorption by as much, either way."]}, "run_times": {"this_property": ["HSE06 single point with band energies (48 atoms, 12 k-points, bands at 6 k-points): 1.9 min on 32 vCPUs (AMD EPYC).", "r²SCAN single point with independent-particle optics (48 atoms, 32 k-points, 16-point k-mesh for the optics, 494 bands, k·p interpolation between the k-points): 3.9 min on 16 vCPUs (AMD EPYC).", "r²SCAN single point with independent-particle optics (48 atoms, 32 k-points, 1 k-point for the optics, 158 empty bands): 95 s on 16 vCPUs (AMD EPYC).", "Together these used 2.5 vCPU-hours."]}}